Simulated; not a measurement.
{"formula": "FeGe", "space_group": "P2_13", "property": "magnetic moments under pressure", "method": {"name": "r²SCAN, from cells of slightly less and more volume with the shape and atoms relaxed, at 0 K", "program": "dft", "known_error": "In our tests of r²SCAN on three strongly magnetic metals, the net moment's fall with pressure was within 12% of the measured one in two of them, but three times too small in YFe₂, and in 29 crystals whose d ln m/d ln V was 1 or more, another meta-GGA found no magnetic order in half, and typically differed by a factor of two in the rest."}, "notes": ["The remaining notes are on the crystal's structure and ground state.", "A real form can lie above another if it is made at high pressure or temperature. DFT can also misrank two forms, as r²SCAN puts rutile above anatase, and hcp Co above bcc.", "r²SCAN puts the magnetic metals Cr, Fe and Co too low in energy beside many of their compounds, so one that has been made can seem unstable, most of all where that element is among its competing phases.", "r²SCAN can give a metal moments that are too large, or that the real one lacks, and can choose the wrong order."], "caution": "The crystal's structure or ground state is in some doubt; see the notes after the results.", "structure": {"cell": {"a": 4.723}, "sites": [["Fe", "4a", 0.1146, 0.1146, 0.1146], ["Ge", "4a", 0.4074, 0.4074, 0.4074]], "relaxed_in": "r²SCAN", "starting_structure": "a measured one from the Crystallography Open Database"}, "values": {"log_moment_slope_with_log_volume": 1.91, "hydrostatic_bulk_modulus_GPa": 106}, "measured": ["The measured bulk modulus is 130 GPa, at 295 K, by x-ray diffraction under pressure, on a powder (Wilhelm et al., arXiv:cond-mat/0703031, 2007).", "Crystals usually soften as they warm, so a modulus that is measured at room temperature tends to lie below the true one at 0 K.", "Measured: bulk modulus 135 GPa (cubic B20, 230 K, high-pressure synchrotron powder diffraction).", "Measured: bulk modulus 130 GPa (cubic B20, 295 K, high-pressure synchrotron powder diffraction)."], "ground_state": {"method": "r²SCAN", "program": "dft", "energy_above_hull_meV_per_atom": 164, "magnetic_order": "antiferromagnetic"}, "notes_on_the_results": {"notes": ["With 2% less and more volume (steps of 0.02 in ln V), and the shape and atoms relaxed, in the same magnetic order, the pressure changes by +2.20 and −2.04 GPa, which is a bulk modulus of 106 GPa.", "The integral of the spin density's size, which is 1.27 μB per atom, changes by −4.00% when squeezed and by +3.63% when stretched, so d ln m/d ln V is 1.91.", "The remaining notes are on the crystal's structure and ground state.", "Another structure of this formula, one from the Materials Project in space group P6/mmm, lies 105 meV per atom below the crystal.", "In its magnetic order, a distortion strains the crystal by up to 1.7% and shifts atoms by up to 0.09 Å, which is averaged out in the structure that is given."]}, "run_times": {"this_property": ["r²SCAN relaxation in a fixed cell, 6 runs (8 atoms, 896 k-points, spin-polarised): from 2.8 min (1 step) to 6.2 min (3 steps) on 16 vCPUs, summing to 25 min."]}}